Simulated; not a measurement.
{"formula": "Rh2AuSn", "space_group": "Fm-3m", "property": "Mössbauer parameters", "of": {"nucleus": "119Sn"}, "method": {"name": "r²SCAN", "program": "dft", "known_error": "In our tests its isomer shifts missed 27 measured ones by 0.12 mm/s on average, and its splittings were typically a quarter off, and too large for tin(II)."}, "notes": ["The parameters are for atoms at rest. Velocities are for the γ ray of 23.87 keV.", "The isomer shift is against CaSnO₃ or SnO₂, from the density at the nucleus by a straight line that is fitted to the measured shifts of 27 sites. How well it ranks similar crystals hasn't been tested.", "The values leave out spin–orbit coupling."], "values": {"sites": {"Sn": {"isomer_shift_mm_per_s": 1.42, "quadrupole_splitting_mm_per_s": 0}}}, "structure": {"cell": {"a": 6.357}, "sites": [["Rh", "8c", 0.25, 0.25, 0.25], ["Au", "4a", 0, 0, 0], ["Sn", "4b", 0.5, 0.5, 0.5]], "relaxed_in": "r²SCAN", "starting_structure": "a calculated one from the Alexandria database"}, "ground_state": {"method": "r²SCAN", "program": "dft", "energy_above_hull_meV_per_atom": 38, "magnetic_order": "none"}, "notes_on_the_results": {"notes": ["By Löwdin's projections, Sn's valence shell holds 1.35 s and 2.69 p electrons. These counts move charge from anions to cations, so they compare only between sites with like neighbours, and to about 0.03 electron. In a few test crystals an s electron was worth about +3.6 mm/s of shift, and a p electron −0.4."]}, "run_times": {"this_property": ["r²SCAN single point with electric field gradients, 2 runs (4 atoms): 11 s (18×18×18 k-mesh) and 20 s (25×25×25 k-mesh) on 4 vCPUs (AMD EPYC).", "r²SCAN single point (4 atoms, 15×15×15 k-mesh): 10 s on 4 vCPUs (AMD EPYC).", "Together these used 2.7 vCPU-minutes."]}}